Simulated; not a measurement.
{"formula": "La2Pd2O5", "space_group": "P4_2/m", "property": "point defect", "of": {"defect": "F on O's site", "site": ["O", "2e", 0, 0, 0.25]}, "method": {"name": "HSE06 supercell at one k-point, with the atoms held where r²SCAN left them after a search in PBEsol, and corrected for its size", "program": "VASP 6.6.1, with our DFT code for the band gap and the permittivities, and pydefect 0.10.1 for the correction", "known_error": "Twenty donors' levels were 0.13 eV from measured ones on average, but the eight deeper than 0.1 eV were 0.3 off and the worst 1.2."}, "notes": ["Charges from +1 to −1 were calculated, in a supercell of 72 atoms whose images lie 11.0 Å apart. There, at one mean-value k-point, away from Γ, VASP relaxed eleven defect structures with PBEsol, and then, with r²SCAN, the best at each charge that the defect held. A relaxation stops, often at its first step in the second functional, once it is predicted to gain under 4 meV more in the first or 8 meV in the second, and that gain is counted. One that runs out of steps may have up to 50 meV left. The size correction (after Kumagai and Oba) uses a static permittivity of 17.4 to 18.0 by axis. Of two sites it is on the one that is lowest at a charge of +1, by 1.03 eV in PBEsol. Its other charges were started only there, and on another site its levels may differ.", "Only the nearest neighbours are listed, so longer bonds may be left out.", "In such a compound of Pd, HSE06's gap may be too wide as well as too narrow, and the levels' depths err with it.", "The remaining notes are on the crystal's structure and ground state.", "In our tests on compounds of Rh, Ir, Pd, Pt or Au with oxygen or a halogen, the gap in r²SCAN was typically 30 to 50% narrower than HSE06's, which may itself be too wide."], "caution": "Some of these results are doubtful; see the notes after them.", "structure": {"cell": {"a": 6.711, "c": 5.625}, "sites": [["La", "4j", 0.1078, 0.2632, 0], ["Pd", "4j", 0.4052, 0.6898, 0], ["O", "2e", 0, 0, 0.25], ["O", "8k", 0.2018, 0.5944, 0.2423]], "relaxed_in": "r²SCAN", "starting_structure": "a measured one from the Crystallography Open Database"}, "values": {"host_band_gap_eV": 2.87, "stable_charges": [1, 0], "further_charges_may_be_stable": true, "transition_levels": [{"charges": "+1/0", "above_valence_band_eV": 2.36, "below_conduction_band_eV": 0.51}]}, "ground_state": {"method": "r²SCAN", "program": "our DFT code", "energy_above_hull_meV_per_atom": 0, "magnetic_order": "none"}, "notes_on_the_results": {"notes": ["VASP then ran HSE06 on two of the defect's structures and on the perfect cell, with the atoms held. Those are the states that were stable in r²SCAN or might become so, and the hybrid hasn't tested any other charge. The valence-band top is the perfect cell's highest level, moved by r²SCAN's step from its k-point to the true top, and the gap of 2.9 eV is HSE06's by our DFT code.", "As the Fermi level rises through the gap, the defect's charge goes from +1 to 0. (+1/0) lies 2.36 eV above the valence-band top and 0.51 eV below the conduction-band bottom. No negative state was found to be stable in the gap (but no starting structure put a second electron into the first one's distortion).", "Counting from the valence-band top, the study from r²SCAN's energies, in the same gap, has (+1/0) at 2.62 eV. That study's energy at a charge of 0 isn't plain r²SCAN's, whose self-interaction tends to spread a carrier. The trapped electron's energy is taken from its orbital, as calculated in the same structure without that carrier. Not all of that study's levels are settled.", "At a charge of +1, it has 4 La at 2.48 Å and 6 O at 2.76 to 3.01 Å, where O had 4 La at 2.37 Å and 6 O at 2.81 to 3.04 Å. At a charge of 0, with one unpaired electron and 68% of the atoms' spin on one Pd, it has 4 La at 2.49 Å and 6 O at 2.75 to 3.00 Å, where O had 4 La at 2.37 Å and 6 O at 2.81 to 3.04 Å.", "At a charge of −1 the extra electrons spread widely from each of the search's usual starting structures that settled in PBEsol, whose conduction band lies too low. So four distorted starting structures were relaxed again at a k-point where that band lies 0.09 eV higher. None gave a settled structure with those electrons localised in the gap. A DX centre isn't ruled out."]}, "run_times": {"this_property": ["Our DFT code, r²SCAN single point (18 atoms, 36 k-points): 9 s on 4 vCPUs (AMD EPYC).", "Our DFT code, HSE06 single point with band energies (18 atoms, 54 k-points, bands at 2 k-points): 1.9 min on 16 vCPUs (AMD EPYC).", "Our DFT code, r²SCAN single point with band energies (18 atoms, 90 k-points, bands at 4 k-points): 11 s on 4 vCPUs (AMD EPYC).", "Our DFT code, r²SCAN DFPT Γ-point phonons, permittivity and Born charges with their ground state (18 atoms, 54 k-points, further k-points of its own for the field's response): 55 s on 16 vCPUs (AMD EPYC).", "pydefect, finite-size charge corrections, 14 runs: 2 to 3 s each on 4 vCPUs, summing to 30 s.", "Its runs, timed or not, include those on the perfect crystal, and the semilocal search for the defect's structures."]}}